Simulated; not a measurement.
{"formula": "Cd2Ru(CN)6", "space_group": "P-31m", "property": "Seebeck coefficient against doping and temperature", "of": {"carriers": "holes"}, "method": {"name": "Boltzmann equation at a constant relaxation time, on r²SCAN's bands with spin–orbit coupling", "program": "The DFT code and BoltzTraP2 26.3.1", "known_error": "In our only tests with gaps over 1 eV in r²SCAN, on three oxides and TiCoSb, whose gaps reach 2.2 eV, it fell short of all 14 measured coefficients, typically by a third."}, "notes": ["BoltzTraP2 interpolated the bands from 80 k-points that symmetry leaves distinct, and misses further points near the edges by about 1 meV.", "Each mass is that of one parabolic band with as many holes and the same conductivity or Seebeck coefficient.", "The values without an axis are for grains of all orientations side by side.", "While one sign of carrier conducts, the coefficient depends on how the relaxation time changes with energy, and not on its length. The second set of values has scattering in proportion to the density of states, which in doped crystals missed measurements by more, nearly always falling short, and sometimes had the wrong sign.", "Doping only moves the Fermi level in the static crystal's bands, which is crude at 10²¹ per cm³. Phonon drag and polarons are left out, and whether the crystal can be so doped or so heated isn't calculated.", "The remaining notes are on the crystal's structure and ground state.", "The gap in r²SCAN is typically 20 to 30% too narrow, by our tests."], "caution": "Some of these results are doubtful; see the notes after them.", "structure": {"cell": {"a": 6.355, "c": 6.623}, "sites": [["Cd", "2c", "1/3", "2/3", 0], ["Ru", "1b", 0, 0, 0.5], ["C", "6k", 0.2494, 0, 0.3155], ["N", "6k", 0.3846, 0, 0.1949]], "relaxed_in": "r²SCAN", "starting_structure": "a calculated one from the Open Quantum Materials Database"}, "values": {"net_doping_per_cm3": [1e+18, 1e+19, 1e+20, 1e+21], "seebeck_coefficient_microvolt_per_K": {"300 K": [601, 405, 226, 102], "600 K": [742, 544, 349, 173], "900 K": [802, 603, 406, 215]}, "seebeck_coefficient_with_scattering_by_density_of_states_microvolt_per_K": {"300 K": [495, 299, 125, 8], "600 K": [635, 437, 244, 77], "900 K": [711, 513, 316, 132]}, "seebeck_coefficient_by_axis_microvolt_per_K": {"a": {"300 K": [604, 408, 229, 103], "600 K": [741, 543, 348, 170], "900 K": [799, 601, 403, 212]}, "c": {"300 K": [596, 400, 221, 101], "600 K": [743, 545, 351, 178], "900 K": [806, 607, 410, 220]}}, "conductivity_over_relaxation_time_1e18_per_ohm_m_s": {"300 K": [0.013, 0.13, 1.2, 8.3], "600 K": [0.0072, 0.072, 0.7, 5.6], "900 K": [0.0048, 0.048, 0.47, 4.2]}, "conductivity_over_relaxation_time_by_axis_1e18_per_ohm_m_s": {"a": {"300 K": [0.012, 0.12, 1.1, 7.7], "600 K": [0.0066, 0.066, 0.64, 5.1], "900 K": [0.0043, 0.043, 0.43, 3.8]}, "c": {"300 K": [0.016, 0.16, 1.5, 9.4], "600 K": [0.0085, 0.085, 0.82, 6.6], "900 K": [0.0057, 0.057, 0.56, 5.0]}}, "fermi_level_below_the_valence_band_top_eV": {"300 K": [-0.11, -0.05, 0.02, 0.11], "600 K": [-0.31, -0.19, -0.07, 0.06], "900 K": [-0.54, -0.37, -0.19, 0.0]}, "conductivity_mass_in_electron_masses": {"300 K": [2.1, 2.1, 2.3, 3.4], "600 K": [3.9, 3.9, 4.0, 5.0], "900 K": [5.9, 5.9, 6.0, 6.7]}, "seebeck_mass_in_electron_masses": {"300 K": [2.3, 2.3, 2.6, 3.7], "600 K": [3.4, 3.4, 3.5, 3.8], "900 K": [3.6, 3.6, 3.6, 3.6]}, "highest_power_factor_over_relaxation_time_1e10_W_per_m_K2_s": {"300 K": 8.9, "600 K": 17, "900 K": 19}, "doping_at_that_power_factor_per_cm3": {"300 K": 6e+20, "600 K": 1e+21, "900 K": 1e+21}, "seebeck_coefficient_at_that_power_factor_microvolt_per_K": {"300 K": 122, "600 K": 173, "900 K": 215}, "gap_of_these_bands_eV": 3.11}, "ground_state": {"method": "r²SCAN", "program": "dft", "energy_above_hull_meV_per_atom": 133, "magnetic_order": "none"}, "notes_on_the_results": {"notes": ["The bands have a gap of 3.11 eV, against a gap of 3.17 eV without spin–orbit coupling.", "Within 0.3 eV of their top, the valence bands have maxima at Γ (one valley), at Γ (one valley, 0.11 eV lower) and at a point near k = (0, 0, 0.2) (2 valleys, 0.27 eV lower). Here k is in the reciprocal axes of the conventional cell. Valleys with a barrier of under 15 meV between them count as one.", "The highest power factor is sought among the dopings of 10¹⁷ to 10²¹ per cm³ that give the coefficient the carriers' own sign, and leave the Fermi level within 0.5 eV of the gap. At 600 and 900 K it is still rising at one of those limits."]}, "run_times": {"this_property": ["r²SCAN+SOC single point with band energies, 2 runs (15 atoms, 4×4×4 k-mesh): 10 s (bands at 33 k-points) and 14 s (bands at 75 k-points) on 16 vCPUs (AMD EPYC).", "BoltzTraP2, band interpolation and Boltzmann transport (15 atoms, 5 bands, 80 irreducible k-points): 4 s on 4 vCPUs (Intel Xeon).", "BoltzTraP2, band interpolation and search for valleys (15 atoms, 5 bands, 80 irreducible k-points): 2 s on 4 vCPUs (Intel Xeon).", "Together these used 6.8 vCPU-minutes."]}}